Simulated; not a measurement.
{"formula": "GaCr5Se8", "space_group": "F-43m", "property": "orbital make-up of the electronic states", "method": {"name": "r²SCAN, with Löwdin's projections of the states", "program": "our DFT code", "known_error": "In our tests on 61 crystals, our DFT code and VASP agreed within 0.05 eV on a centre and 1 point on a share nine times in ten, but another choice of orbitals often changes a share by 10 to 60% of itself, and typically moves a centre by 0.1 eV, or by 0.3 for an early metal's d and 0.7 for a metal's p."}, "notes": ["Our DFT code projects the states on free atoms' orbitals, made orthogonal by Löwdin's method, and our own script averages over energy, so counts and shares are approximate.", "A shell's centre is the mean energy of the middle 80% of its filled states, over all its element's atoms, and its marks are the means around their 10% and 90% points. Its count includes its share of the bonds, so a formally empty shell has one too.", "Energies are from the Fermi level, and states are counted down to −17 eV. A shell may have gaps between its marks, so its centre is a mean and needn't be a level. Weight in a distant band can pull a mark far out, and the centre too.", "Densities of states are of both spins, and are converged to about 5%, except beside narrow peaks and in dips. Those at the Fermi level are averaged over about 0.1 eV, so beside a steep edge they take in its tail.", "The rest of the states lies in shells that aren't named, such as most elements' outer s, or in no orbital, as between the atoms. Most metals' empty p shells aren't projected on, so their neighbours' counts and shares take in part of that weight.", "These states are calculated without spin–orbit coupling, which would split Se 4p.", "The remaining notes are on the crystal's structure and ground state.", "Without a U, r²SCAN can turn an insulating sulfide or selenide with moments into a metal, as r²SCAN did GaV₄S₈ in our tests, though most such metals had no gap in HSE06 either.", "r²SCAN can give a metal moments that are too large, or that the real one lacks, and can choose the wrong order.", "r²SCAN's large moments on Cr made several metals' volumes over 5% too large in our tests."], "caution": "Some of these results are doubtful; see the notes after them.", "structure": {"cell": {"a": 10.612}, "sites": [["Ga", "4a", 0, 0, 0], ["Cr", "4c", 0.25, 0.25, 0.25], ["Cr", "16e", 0.6218, 0.6218, 0.6218], ["Se", "16e", 0.385, 0.385, 0.385], ["Se", "16e", 0.8664, 0.8664, 0.8664]], "relaxed_in": "r²SCAN", "starting_structure": "a calculated one from the Alexandria database"}, "values": {"filled_shells": {"Ga 4s": {"electrons_per_atom": 1.1, "centre_eV": -8.02, "lower_mark_eV": -14.1, "upper_mark_eV": -4.5}, "Ga 4p": {"electrons_per_atom": 1.7, "centre_eV": null, "lower_mark_eV": null, "upper_mark_eV": -2.3}, "Cr 3d": {"electrons_per_atom": 4.7, "centre_eV": -2.36, "lower_mark_eV": -4.7, "upper_mark_eV": -0.7}, "Se 4p": {"electrons_per_atom": 4.6, "centre_eV": -3.48, "lower_mark_eV": -5.5, "upper_mark_eV": -1.6}}, "states_at_the_fermi_level_per_eV_per_atom": 0.048, "mean_states_per_eV_per_atom_in_ranges_from_the_fermi_level": {"−1.5 to 0 eV": 0.38, "−0.3 to 0 eV": 0.55, "0 to 0.3 eV": 0.013, "0 to 1.5 eV": 0.32}, "shares_at_the_fermi_level_percent": {"Cr 3d": 54, "Se 4p": 35, "Ga 4s": 2, "Ga 4p": 1, "the rest": 8}, "states_at_the_fermi_level_per_eV_per_atom_of_its_element": {"Ga 4s": 0.012, "Ga 4p": 0.005, "Cr 3d": 0.073, "Se 4p": 0.029}}, "ground_state": {"method": "r²SCAN", "program": "our DFT code", "energy_above_hull_meV_per_atom": 6, "magnetic_order": "ferromagnetic"}, "notes_on_the_results": {"notes": ["Part of Ga 4p lies far down, among the s bands, which pull its lower mark down to −13.7 eV, and can pull its centre too, which comes out at −6.59 eV, so neither is given as a value.", "Averaged over about 0.1 eV, the curve that gives the ranges' means has 0.121 at its own Fermi level, so the figures at the Fermi level depend much on how the states are smeared and sampled.", "Within 1.5 eV of the Fermi level the density of states, per eV and atom and averaged over about 0.1 eV, is highest (0.70) at −0.20 eV. It stays above half of that from −0.38 to −0.08 eV. Within 1.5 eV of the Fermi level it is lowest (0.012) at +0.20 eV."]}, "run_times": {"this_property": ["Our DFT code, r²SCAN single point with density of states (14 atoms, 6×6×6 k-mesh, 11×11×11 k-mesh for the density of states, spin-polarised): 73 s on 16 vCPUs (AMD EPYC)."]}}